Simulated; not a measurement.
{"formula": "RbGeI3", "space_group": "Pm-3m", "property": "spin–orbit splittings at the band edges", "method": {"name": "r²SCAN with spin–orbit coupling", "program": "dft", "known_error": "In our tests on 11 semiconductors with no atom heavier than tellurium, r²SCAN's split-off energies were typically 5% under the measured ones (in Carrier and Wei, arXiv:cond-mat/0403409), while its gaps are usually too narrow, and its spin splittings have had only one test against measurement (Sakano et al., arXiv:1205.3005)."}, "notes": ["The bands, and so the gap, were made self-consistent with spin–orbit coupling, with no atom moved.", "The crystal has an inversion, which with time reversal keeps every level twofold, so no band's spins are split.", "The remaining notes are on the crystal's structure and ground state.", "A real form can lie above another if it is made at high pressure or temperature. DFT can also misrank two forms, as r²SCAN puts rutile above anatase, and hcp Co above bcc.", "The ground state's two gaps alone don't show whether spin–orbit coupling has inverted the bands.", "With spin–orbit coupling a gap in r²SCAN+rVV10 is usually too narrow, unless the bands are inverted, so it needn't be nearer the real one than the gap without."], "caution": "Some of these results are doubtful; see the notes after them.", "values": {"r²SCAN_gap_without_the_coupling_eV": 0.39, "r²SCAN_gap_with_the_coupling_eV": 0.18, "valence_top_at": "R", "conduction_bottom_at": "R", "valence_spin_splitting_meV": 0, "valence_spin_splitting_coefficient_α_eV_Å": 0, "conduction_split_off_energy_eV": 0.19, "conduction_spin_splitting_meV": 0, "conduction_spin_splitting_coefficient_α_eV_Å": 0}, "structure": {"cell": {"a": 5.848}, "sites": [["Rb", "1a", 0, 0, 0], ["Ge", "1b", 0.5, 0.5, 0.5], ["I", "3c", 0, 0.5, 0.5]], "relaxed_in": "r²SCAN+rVV10", "starting_structure": "a calculated one from the Materials Project"}, "ground_state": {"method": "r²SCAN+rVV10", "program": "dft", "energy_above_hull_meV_per_atom": 41, "magnetic_order": "none"}, "notes_on_the_results": {"notes": ["In so narrow a gap the coupling may have inverted the bands, which this calculation doesn't check.", "Without the coupling, the conduction edge at R is a threefold level. With it, the edge there is twofold, counting spins, and a fourfold level lies 190 meV higher, which is the split-off energy.", "Without the coupling, the valence edge isn't a threefold level that lies clear of the other bands, so it gets no split-off energy.", "The remaining notes are on the crystal's structure and ground state.", "The crystal lies 41 meV per atom above another structure of this formula, one from the Materials Project in space group P2_12_12_1.", "In r²SCAN+rVV10, a gap as narrow as this crystal's is often half the real one, or less."]}, "run_times": {"this_property": ["r²SCAN single point, 2 runs (5 atoms): 5 s (54 k-points) and 8 s (256 k-points) on 4 vCPUs (AMD EPYC).", "r²SCAN single point with band energies, 3 runs (5 atoms, 108 k-points): from 4 s (bands at 3 k-points) to 10 s (bands at 51 k-points) on 4 vCPUs (AMD EPYC), summing to 19 s.", "r²SCAN+SOC single point with band energies (5 atoms, 5×5×5 k-mesh, with a search for the band edges over many further k-points): 7 s on 16 vCPUs (AMD EPYC).", "Together these used 4.0 vCPU-minutes."]}}